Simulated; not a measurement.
{"formula": "MgHfRuPt", "space_group": "F-43m", "property": "Mössbauer parameters", "of": {"nucleus": "99Ru"}, "method": {"name": "r²SCAN", "program": "dft", "known_error": "In our tests its isomer shifts missed 11 measured ones by 0.06 mm/s on average, of a range of 1.9."}, "notes": ["The parameters are for atoms at rest. Velocities are for the γ ray of 89.4 keV.", "The isomer shift is against Ru metal, from the density at the nucleus by a straight line that is fitted to the measured shifts of 11 sites. Four of those are complex ions, which we calculated in salts of our own choice.", "The values leave out spin–orbit coupling."], "structure": {"cell": {"a": 6.372}, "sites": [["Mg", "4a", 0, 0, 0], ["Hf", "4b", 0.5, 0.5, 0.5], ["Ru", "4c", 0.25, 0.25, 0.25], ["Pt", "4d", 0.75, 0.75, 0.75]], "relaxed_in": "r²SCAN", "starting_structure": "a calculated one from the Alexandria database"}, "values": {"sites": {"Ru": {"isomer_shift_mm_per_s": -0.39, "quadrupole_coupling_mm_per_s": 0}}}, "ground_state": {"method": "r²SCAN", "program": "dft", "energy_above_hull_meV_per_atom": 69, "magnetic_order": "none"}, "notes_on_the_results": {"notes": ["By Löwdin's projections, Ru's d orbitals hold 7.73 electrons. These counts move charge from anions to cations, so they compare only between sites with like neighbours, and to about 0.03 electron.", "The remaining notes are on the crystal's structure and ground state.", "Spin–orbit coupling takes the ground state's density of states at the Fermi level from 0.10 to 0.07 per eV per atom."]}, "run_times": {"this_property": ["r²SCAN single point with electric field gradients, 2 runs (4 atoms): 26 s (18×18×18 k-mesh) and 35 s (25×25×25 k-mesh) on 4 vCPUs.", "r²SCAN single point (4 atoms, 15×15×15 k-mesh): 20 s on 4 vCPUs (Intel Xeon).", "Together these used 5.4 vCPU-minutes."]}}